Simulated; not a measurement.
{"material": "amorphous Hf₆₁Zr₃₀Sc₉ oxynitride with 18% N", "family": "amorphous high-κ oxides", "design": {"base": "Hf", "second": "Zr", "second_percent": 30, "third": "Sc", "third_percent": 9, "fourth": null, "fourth_percent": 0, "nitrogen": 18}, "nominal_atomic_percent": {"Hf": 21.84, "N": 11.56, "O": 52.65, "Sc": 3.22, "Zr": 10.74}, "method": "The learned potential PET-MAD-S 1.6 cooled 6 melts of about 98 atoms (starting temperature 4400 to 4500 K) at 96 to 99 K/ps, with its pressure corrected to DFT's, to 45% of their starting temperature, and then to 300 K in a few ps. r²SCAN+rVV10 then relaxed each glass's atoms and volume at 0 K. Springs kept the hot anions from pairing. So fast a quench leaves more disorder than a real glass has, and the composition may really crystallise or unmix. VASP then calculated the cells in r²SCAN+rVV10 at one k-point, without spin. A cell counts as relaxed if no force is over 0.15 eV/Å. A learned potential proposes how the ions follow a strain or a field, and directions in which it slides are pinned. That can leave one cell's modulus a fifth too high. The moduli are Voigt's averages, an upper bound. Neighbours are counted within 1.32 times the cation's usual distance to its three nearest anions, and their means are over the cations. The mean bond length averages each kind of bond's median. The formation energy is from the elements' crystals and molecules, whose runs had their own cutoff and k-meshes, with no correction. The electrons' responses are plain r²SCAN's. The spectrum is of independent electrons on a finer mesh, with the empty bands raised by HSE06's shift. Tauc's line is fitted where α is 30,000 to 200,000 per cm, and no gap is given where it ends well below the cells' lowest transitions. The index is at 633 nm, from ε∞ in a finite field, with that spectrum's dispersion.", "check_against_measurements": {"summary": "Against measurements on dense films and bulk glasses of oxides and oxynitrides, this method's mean error, and its root-mean-square error in a change, were: density 1% low and 5% (45 cases); Young's modulus 18% low and 21% (29 cases); index 1% high and 3% (34 cases); dielectric constant κ 3% low and 37% (76 cases); Tauc gap 13% low and 23% (31 cases, and 1 with no value). Over amorphous materials of all sorts, they were 1% high and 2% for 50 bond lengths, and 1% high and 13% for 53 coordination numbers. No formation energy or thermal conductivity was compared.", "properties": {"density": {"bar": "met", "least_change_taken_as_resolved": "12%"}, "Young's modulus": {"bar": "missed, with an error in a change of 21% (23% among films), against a bar of 11% and 64% for predicting no change", "least_change_taken_as_resolved": "26%"}, "refractive index": {"bar": "missed, with an error in a change of 4.1% among films, against a bar of 3.5% and 19% for predicting no change", "least_change_taken_as_resolved": "7%"}, "dielectric constant κ": {"bar": "missed, with an error in a change of 37% (45% among films), against a bar of 15% and 90% for predicting no change", "least_change_taken_as_resolved": "57%"}, "Tauc gap": {"bar": "missed, with an error in a change of 23%, against a bar of 9% and 39% for predicting no change", "least_change_taken_as_resolved": "26%"}, "mean bond length": {"bar": "missed, with an error in a change of 2.7% among films, against a bar of 2% and 22% for predicting no change", "least_change_taken_as_resolved": "4%"}, "mean coordination number": {"bar": "missed, with an error in a change of 13% (15% among films), against a bar of 10% and 69% for predicting no change", "least_change_taken_as_resolved": "17%"}}}, "known_limit": "In the comparison with measurements, five of nine films with much La or Zr had a calculated κ of 1.6 to 1.8 times the measured one, though two of LaLuO₃ had a third too little. So a rise in κ that comes from adding either may not be real.", "density_g_per_cm3": {"mean": 7.974, "standard_error": 0.05, "cells": 6}, "youngs_modulus_gpa": {"mean": 145.223, "standard_error": 3.918, "cells": 6}, "refractive_index": {"mean": 2.277, "standard_error": 0.012, "cells": 4}, "static_dielectric_constant": {"mean": 22.422, "standard_error": 0.474, "cells": 4}, "tauc_gap_ev": {"mean": 3.802, "standard_error": 0.062, "cells": 4}, "mean_coordination": {"mean": 6.2, "standard_error": 0.035, "cells": 6}, "mean_bond_length_angstrom": {"mean": 2.128, "standard_error": 0.003, "cells": 6}, "formation_energy_ev_per_atom": {"mean": -3.32, "standard_error": 0.008, "cells": 6}, "reuss_lower_bound_on_youngs_modulus_gpa": 127.755, "neighbours": {"Hf": {"N": {"number": 1.266, "median_distance_angstrom": 2.14}, "O": {"number": 4.914, "median_distance_angstrom": 2.115}}, "N": {"Hf": {"number": 2.418, "median_distance_angstrom": 2.14}, "Sc": {"number": 0.224, "median_distance_angstrom": 2.184}, "Zr": {"number": 1.299, "median_distance_angstrom": 2.163}}, "O": {"Hf": {"number": 2.029, "median_distance_angstrom": 2.115}, "Sc": {"number": 0.319, "median_distance_angstrom": 2.11}, "Zr": {"number": 1.0, "median_distance_angstrom": 2.142}}, "Sc": {"N": {"number": 0.789, "median_distance_angstrom": 2.184}, "O": {"number": 5.211, "median_distance_angstrom": 2.11}}, "Zr": {"N": {"number": 1.381, "median_distance_angstrom": 2.163}, "O": {"number": 4.921, "median_distance_angstrom": 2.142}}}, "spectrum": {"note": "Near and below the gap it includes the defect states that so fast a quench leaves.", "photon_energy_ev": [2.8, 3.3, 3.8, 4.3, 4.8, 5.3, 5.8, 6.3, 6.8], "epsilon_2": [0.0, 0.0, 0.024, 0.326, 1.142, 2.226, 3.116, 4.124, 5.095]}, "notes_on_the_results": {"remarks": ["HSE06's highest filled and lowest empty levels at Γ, which may be a defect's, lie 3.81, 3.95, 3.71, 3.86 eV apart in the cells. It puts the six levels on each side of the gap 0.91 eV further apart, on average, than r²SCAN does.", "Tauc's line is fitted to the cells' mean r²SCAN spectrum of independent electrons, raised by that much, where α is 30,000 to 200,000 cm⁻¹. α first reaches 10,000 cm⁻¹ at 4.10 eV and 100,000 cm⁻¹ at 4.80 eV.", "The cells' own indices are 2.261, 2.298, 2.297, 2.252, and those cells' mean density is 8.019 g/cm³."]}, "run_times": ["melt and quench on the learned potential PET-MAD-S 1.6 (with VASP's single points, to correct its pressure), 6 runs (95 to 100 atoms): 3,369 to 8,551 s each on 4 vCPUs (AMD EPYC, Intel Xeon).", "r²SCAN+rVV10 relaxation in VASP, 6 runs (95 to 100 atoms): 381 to 1,180 s each on 16 vCPUs (AMD EPYC).", "r²SCAN response to a field in VASP, 4 runs (98 to 100 atoms): 956 to 2,885 s each on 16 vCPUs (AMD EPYC, Intel Xeon).", "r²SCAN+rVV10 force constants in VASP, 4 runs (98 to 100 atoms): 697 to 1,283 s each on 16 vCPUs (AMD EPYC).", "r²SCAN+rVV10 elastic constants in VASP, 6 runs (95 to 100 atoms): 963 to 1,458 s each on 16 vCPUs (AMD EPYC, Intel Xeon).", "HSE06 levels in VASP, 4 runs (98 to 100 atoms): 152 to 361 s each on 16 vCPUs (AMD EPYC, Intel Xeon).", "r²SCAN optical spectrum in VASP, 4 runs (98 to 100 atoms): 570 to 1,070 s each on 16 vCPUs (AMD EPYC, Intel Xeon)."]}